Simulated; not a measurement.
{"formula": "URuSb2", "space_group": "P4/nmm", "property": "surface energy and work function", "of": {"face": "(1 0 1)", "termination": "Sb, with RuSb at 0.63 Å beneath it as cut"}, "method": {"name": "r²SCAN on a slab", "program": "dft", "known_error": "In our r²SCAN tests on four faces of Fe and Ni, work functions were 0.25 to 1.0 eV too low, and Fe's mean surface energy matched measurement; other magnets' are untested."}, "notes": ["The slab was started in the crystal's magnetic order, and no other was tried at the face.", "Its f electrons can settle in other orbitals than the crystal's, which isn't checked directly. In our tests that moved a metal's surface energy by about 0.1 J/m², and made an oxide's far too high.", "The surface stress is rough: in our test on one face of a metal, it went from 0.8 to 1.9 N/m with the mesh and the thickness.", "The moments are sizes, for each element's outermost atoms, however deep those lie. Each is within a sphere whose radius is about 0.4 of its atom's shortest bond, so a change in that bond at the face changes the value by that alone.", "The slab is bare and stoichiometric. A learned potential (PET-OMat) chose its cut and starting positions, from which r²SCAN relaxed it. A reconstruction may have been missed, and no other thickness was tried.", "The values leave out spin–orbit coupling.", "The remaining notes are on the crystal's structure and ground state.", "A partly filled 5f shell has several states in r²SCAN, and a calculation can end in one that is up to 0.1 eV per atom above the lowest, with another gap and another ranking of the magnetic orders. In our tests, r²SCAN's volumes for metals with moments on uranium ran from 4% too small to 7% too large.", "DFT can miss strong correlation in the 5f bands of uranium, so the real states at the Fermi level may be quite different.", "r²SCAN can give a metal moments that are too large, or that the real one lacks, and can choose the wrong order."], "caution": "Some of these results are doubtful; see the notes after them.", "values": {"surface_energy_J_per_m2": 1.0, "work_function_eV": 4.37, "tensile_surface_stress_averaged_over_directions_N_per_m": 1.4, "outer_atoms_move_out_from_slab_middle_A": {"Sb": 0.12}, "moment_within_spheres_of_topmost_atoms_μB": {"U": 2.37}, "their_moment_within_spheres_in_the_crystal_μB": {"U": 2.3}}, "structure": {"origin_choice": 2, "cell": {"a": 4.405, "c": 9.441}, "sites": [["U", "2c", 0.25, 0.25, 0.2367], ["Ru", "2a", 0.75, 0.25, 0], ["Sb", "2b", 0.75, 0.25, 0.5], ["Sb", "2c", 0.25, 0.25, 0.8416]], "relaxed_in": "r²SCAN", "starting_structure": "a calculated one from the Materials Project", "slab": {"atoms": 48, "thickness_A": 12.0, "surface_cell": {"a": 8.81, "b": 10.42, "gamma": 90.0}}}, "ground_state": {"method": "r²SCAN", "program": "dft", "energy_above_hull_meV_per_atom": 0, "magnetic_order": "antiferromagnetic"}, "notes_on_the_results": {"notes": ["Those differ slightly, which adds to the error of any difference between the runs, and can by itself fail a check.", "The cut breaks 13.1 U–Sb (3.20 to 3.32 Å), 4.4 Ru–Ru (3.11 Å), 4.4 Ru–Sb (2.66 Å), 4.4 Sb–Sb (3.11 Å) and 4.4 U–Ru (3.14 Å) bonds per nm², for the two new faces together.", "The remaining notes are on the crystal's structure and ground state.", "The ground state's moments on uranium are the spins alone, without the orbital moments that spin–orbit coupling brings. The real moments on uranium, and their order, may be quite different, and in many such metals they vanish."]}, "run_times": {"this_property": ["The learned potential PET-OMat, first guess at the structure, which DFT may not use (8 atoms): 9 s on 4 vCPUs (AMD EPYC).", "The learned potential PET-OMat, screening and relaxations of candidate slabs, 3 runs (at most 96 atoms): from 69 s (1 face) to 4.5 min (12 faces) on 16 vCPUs, summing to 7.2 min.", "r²SCAN relaxation in a fixed cell (32 atoms, 45 k-points, spin-polarised, cell with vacuum, 7 steps): 62 min on 16 vCPUs (AMD EPYC).", "r²SCAN single point (32 atoms, 91 k-points, spin-polarised, cell with vacuum): 46 min on 16 vCPUs (AMD EPYC).", "r²SCAN single point (16 atoms, 637 k-points, spin-polarised): 33 s on one H100 GPU.", "r²SCAN relaxation in a fixed cell, 2 runs (48 atoms, spin-polarised, cell with vacuum): 14 min (18 k-points, 8 steps) and 17 min (20 k-points, 9 steps) on 16 vCPUs (AMD EPYC).", "r²SCAN single point, 4 runs (spin-polarised): from 1.8 min (16 atoms, 585 k-points) to 11 min (48 atoms, 39 k-points, cell with vacuum) on 16 vCPUs (AMD EPYC), summing to 22 min.", "Together these used 45 vCPU-hours and 33 s of an H100.", "These runs were for 3 cuts of its faces together."]}}